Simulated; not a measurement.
{"formula": "La3CoGaS7", "space_group": "P6_3", "property": "orbital make-up of the electronic states", "method": {"name": "r²SCAN, with Löwdin's projections of the states", "program": "our DFT code", "known_error": "In our tests on 61 crystals, our DFT code and VASP agreed within 0.05 eV on a centre and 1 point on a share nine times in ten, but another choice of orbitals often changes a share by 10 to 60% of itself, and typically moves a centre by 0.1 eV, or by 0.3 for an early metal's d and 0.7 for a metal's p."}, "notes": ["Our DFT code projects the states on free atoms' orbitals, made orthogonal by Löwdin's method, and our own script averages over energy, so counts and shares are approximate.", "A shell's centre is the mean energy of the middle 80% of its filled states, over all its element's atoms, and its marks are the means around their 10% and 90% points. Its count includes its share of the bonds, so a formally empty shell has one too.", "Energies are from the valence-band top, and states are counted down to −12 eV, or −17 for La 5d, Ga 4s, Ga 4p and S 3p. A shell may have gaps between its marks, so its centre is a mean and needn't be a level. Weight in a distant band can pull a mark far out, and the centre too.", "The shares of the highest filled and the lowest empty state are means over any states that are degenerate with them. Those within 0.3 eV can differ, since a flatter band nearby can outweigh that state.", "The rest of the states lies in shells that aren't named, such as most elements' outer s, or in no orbital, as between the atoms. Most metals' empty p shells aren't projected on, so their neighbours' counts and shares take in part of that weight.", "The d shell of La is wide enough to take in part of the neighbours' states, so its weight in the filled states can be too high.", "The f shell of La is empty in the free atom, so its count is mixed in from other states, and its weight in the filled states depends much on the projection.", "The remaining notes are on the crystal's structure and ground state.", "r²SCAN can choose the wrong magnetic order, or give one to a crystal that really has none."], "caution": "The crystal's structure or ground state is in some doubt; see the notes after the results.", "values": {"filled_shells": {"La 5d": {"electrons_per_atom": 1.7, "centre_eV": null, "lower_mark_eV": null, "upper_mark_eV": -1.3}, "La 4f": {"electrons_per_atom": 0.2, "centre_eV": -1.69, "lower_mark_eV": -4.2, "upper_mark_eV": -0.6}, "Co 3d": {"electrons_per_atom": 7.4, "centre_eV": -2.43, "lower_mark_eV": -4.3, "upper_mark_eV": -0.4}, "Ga 4s": {"electrons_per_atom": 0.9, "centre_eV": -7.8, "lower_mark_eV": -12.8, "upper_mark_eV": -4.8}, "Ga 4p": {"electrons_per_atom": 1.7, "centre_eV": null, "lower_mark_eV": null, "upper_mark_eV": -2.1}, "S 3p": {"electrons_per_atom": 4.7, "centre_eV": -2.31, "lower_mark_eV": -4.4, "upper_mark_eV": -0.8}}, "shares_within_0.3_eV_of_the_valence_band_top_percent": {"S 3p": 57, "Co 3d": 35, "La 5d": 4, "La 4f": 2, "the rest": 3}, "shares_within_0.3_eV_of_the_conduction_band_bottom_percent": {"Co 3d": 81, "S 3p": 11, "La 5d": 4, "La 4f": 2, "the rest": 3}, "shares_of_the_highest_filled_state_percent": {"S 3p": 66, "Co 3d": 23, "La 5d": 5, "La 4f": 2, "the rest": 3}, "shares_of_the_lowest_empty_state_percent": {"Co 3d": 81, "S 3p": 11, "La 5d": 3, "La 4f": 2, "the rest": 3}}, "structure": {"cell": {"a": 10.148, "c": 6.141}, "sites": [["La", "6c", 0.1465, 0.3743, 0], ["Co", "2a", 0, 0, 0.3003], ["Ga", "2b", "1/3", "2/3", 0.4214], ["S", "2b", "1/3", "2/3", 0.7859], ["S", "6c", 0.0906, 0.2264, 0.5636], ["S", "6c", 0.0969, 0.5761, 0.2762]], "relaxed_in": "r²SCAN", "starting_structure": "a measured one from the Crystallography Open Database"}, "ground_state": {"method": "r²SCAN", "program": "our DFT code", "energy_above_hull_meV_per_atom": 4, "magnetic_order": "antiferromagnetic", "kind_of_order_is_decided_in_this_method": false}, "notes_on_the_results": {"notes": ["Part of La 5d lies far down, among the s bands, which pull its lower mark down to −12.0 eV, and can pull its centre too, which comes out at −3.75 eV, so neither is given as a value.", "Part of Ga 4p lies far down, among the s bands, which pull its lower mark down to −12.9 eV, and can pull its centre too, which comes out at −6.29 eV, so neither is given as a value.", "The remaining notes are on the crystal's structure and ground state.", "In its magnetic order, a distortion shifts atoms by up to 0.02 Å, which is averaged out in the structure that is given.", "Without a U, the gap in r²SCAN of a compound with moments on an open d shell can be several times too narrow."]}, "run_times": {"this_property": ["Our DFT code, r²SCAN single point with density of states, with its SCF unconverged (48 atoms, 45 k-points, 216-point k-mesh for the density of states, spin-polarised): 25 min on 16 vCPUs (AMD EPYC).", "Our DFT code, r²SCAN single point with density of states (48 atoms, 45 k-points, 216-point k-mesh for the density of states, spin-polarised): 29 min on 32 vCPUs (AMD EPYC).", "Together these used 22 vCPU-hours."]}}